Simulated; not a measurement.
{"formula": "Sc6TeO12", "space_group": "R-3", "property": "elastic stiffness", "method": {"name": "r²SCAN, from the stresses under strains of about 1% with the atoms relaxed, at 0 K", "program": "dft", "known_error": "In our tests of r²SCAN on semiconductors and insulators without moments, the bulk modulus was typically 6% from the measured one (167 crystals), and the shear modulus 4%, mostly too high (57)."}, "notes": ["The constants are the independent ones, in Voigt's notation, with x along a and y in the plane of a and b.", "The first three moduli are a polycrystal's, as Hill's means of Reuss's and Voigt's bounds, and they give the sound speeds and the Debye temperature. The hydrostatic bulk modulus is a single crystal's, in the limit of zero pressure. The minimum conductivity is Cahill's estimate of what vibrations alone would carry in the same solid fully disordered, at high temperature, and isn't the crystal's.", "An elastically stable crystal can still have unstable vibrations.", "The values leave out spin–orbit coupling.", "The remaining notes are on the crystal's structure and ground state.", "The gap in r²SCAN is typically 20 to 30% too narrow, by our tests."], "values": {"bulk_modulus_GPa": 178, "shear_modulus_GPa": 85.0, "young_modulus_GPa": 220, "poisson_ratio": 0.29, "elastically_stable": true, "elastic_constants_GPa": {"C11": 279, "C12": 137, "C13": 115, "C33": 312, "C44": 103, "C14": -19.0, "C15": 14.3}, "density_g_per_cm3": 4.53, "hydrostatic_bulk_modulus_GPa": 178, "bulk_modulus_bounds_GPa": [178, 178], "shear_modulus_bounds_GPa": [80.9, 89.0], "universal_anisotropy_index": 0.5, "bulk_over_shear_modulus": 2.1, "young_moduli_along_x_y_z_GPa": [188, 188, 248], "linear_compressibilities_along_x_y_z_per_TPa": [1.91, 1.91, 1.8], "longitudinal_sound_speed_km_per_s": 8.02, "transverse_sound_speed_km_per_s": 4.33, "mean_sound_speed_km_per_s": 4.83, "debye_temperature_K": 640, "minimum_lattice_thermal_conductivity_W_per_m_K": 1.8}, "structure": {"cell": {"a": 9.253, "c": 8.736}, "sites": [["Sc", "18f", 0.0341, 0.249, 0.64], ["Te", "3a", 0, 0, 0], ["O", "18f", 0.0252, 0.2182, 0.3959], ["O", "18f", 0.0286, 0.1881, 0.8821]], "relaxed_in": "r²SCAN", "starting_structure": "a calculated one from the Materials Cloud three-dimensional crystals database, as copied in the data set Massive Atomic Diversity"}, "ground_state": {"method": "r²SCAN", "program": "dft", "energy_above_hull_meV_per_atom": 0, "magnetic_order": "none"}, "run_times": {"this_property": ["r²SCAN relaxation in a fixed cell for the elastic constants, 5 runs (19 atoms, 100 k-points): from 13 s (3 steps) to 57 s (6 steps) on 16 vCPUs, summing to 3.3 min."]}}